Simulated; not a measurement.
{"series": "Responses to fields and strains: Al0.75Sc0.25N with 3n Ge on cation sites and n cation vacancies, in a cell of 48 formula units, stress-free", "what_changes": "the number n", "about": "These values are gathered from the members' own records, and the series may have further members that aren't given here. A pair of members is compared in the methods that have both. The methods disagree on it if two put it in opposite orders, each by more than any stated margin, and it's otherwise too close to tell if one is within that margin. Signs are counted likewise. A percentage is null where the mean size is within the margin. Agreement between methods doesn't show that they're right.", "quantities": [{"quantity": "the wurtzite phase's static permittivity along c", "methods_and_checks": ["DFT, for one domain at 0 K, from structures that the learned potential PET-MAD proposed. Each functional has its own relaxations. Against measurements, the static permittivity of stress-free cells in r²SCAN+rVV10 had errors of −35 to +15% (9 values) in AlN and its alloys."], "members": [{"member": "n = 0 (Al36Sc12N48)", "r²SCAN+rVV10": 11.97, "r²SCAN": 11.98, "PBEsol": 12.8, "LDA": 12.58, "HSE06": 11.86}, {"member": "n = 1 (Al32Sc12Ge3N48)", "r²SCAN+rVV10": 12.23, "r²SCAN": 12.2, "PBEsol": 13.08, "LDA": 12.85, "HSE06": 12.0}, {"member": "n = 2 (Al28Sc12Ge6N48)", "r²SCAN+rVV10": 14.73, "r²SCAN": 15.03, "PBEsol": 15.27, "LDA": 14.66, "HSE06": 14.68}, {"member": "n = 3 (Al24Sc12Ge9N48)", "note": "Its own record lists a doubt. The wurtzite phase's ions don't respond linearly to fields of ±1 MV/cm in r²SCAN+rVV10, so its linear values may hold only for much smaller ones.", "r²SCAN+rVV10": 18.62, "r²SCAN": 21.32, "PBEsol": 17.93, "LDA": 17.07}], "agreement": {"margin": 0.05, "all methods": {"on_each_member's_sign": {"agree": 4, "disagree": 0}, "on_each_pair's_order": {"agree": 6, "disagree": 0}}, "r²SCAN against r²SCAN+rVV10": {"on_each_member's_sign": {"agree": 4, "disagree": 0}, "on_each_pair's_order": {"agree": 6, "disagree": 0}, "mean_difference": 0.745, "mean_absolute_difference_as_percent_of_the_mean_size": 5.3, "mean_absolute_difference_in_changes_between_members_as_percent_of_their_mean_size": 37.8}, "PBEsol against r²SCAN+rVV10": {"on_each_member's_sign": {"agree": 4, "disagree": 0}, "on_each_pair's_order": {"agree": 6, "disagree": 0}, "mean_difference": 0.382, "mean_absolute_difference_as_percent_of_the_mean_size": 5.1, "mean_absolute_difference_in_changes_between_members_as_percent_of_their_mean_size": 21.9}, "LDA against r²SCAN+rVV10": {"on_each_member's_sign": {"agree": 4, "disagree": 0}, "on_each_pair's_order": {"agree": 6, "disagree": 0}, "mean_difference": -0.0975, "mean_absolute_difference_as_percent_of_the_mean_size": 5.0, "mean_absolute_difference_in_changes_between_members_as_percent_of_their_mean_size": 32.0}, "HSE06 against r²SCAN+rVV10": {"on_each_member's_sign": {"agree": 3, "disagree": 0}, "on_each_pair's_order": {"agree": 3, "disagree": 0}, "mean_difference": -0.13, "mean_absolute_difference_as_percent_of_the_mean_size": 1.0, "mean_absolute_difference_in_changes_between_members_as_percent_of_their_mean_size": 6.5}}}, {"quantity": "the wurtzite phase's e33, in C/m²", "methods_and_checks": ["DFT, for one domain at 0 K, from structures that the learned potential PET-MAD proposed. Each functional has its own relaxations. Against measurements, the constants e of stress-free cells in r²SCAN+rVV10 had errors of −13 to +24% (14 values) in AlN and its alloys."], "members": [{"member": "n = 0 (Al36Sc12N48)", "r²SCAN+rVV10": 2.25, "r²SCAN": 2.17, "PBEsol": 2.36, "LDA": 2.49, "HSE06": 2.27}, {"member": "n = 1 (Al32Sc12Ge3N48)", "r²SCAN+rVV10": 2.16, "r²SCAN": 2.08, "PBEsol": 2.27, "LDA": 2.38, "HSE06": 2.16}, {"member": "n = 2 (Al28Sc12Ge6N48)", "r²SCAN+rVV10": 2.14, "r²SCAN": 2.15, "PBEsol": 2.31, "LDA": 2.34, "HSE06": 2.23}, {"member": "n = 3 (Al24Sc12Ge9N48)", "note": "Its own record lists a doubt. The wurtzite phase's ions don't respond linearly to fields of ±1 MV/cm in r²SCAN+rVV10, so its linear values may hold only for much smaller ones.", "r²SCAN+rVV10": 2.1, "r²SCAN": 2.12, "PBEsol": 2.3, "LDA": 2.35}], "agreement": {"margin": 0.015, "all methods": {"on_each_member's_sign": {"agree": 4, "disagree": 0}, "on_each_pair's_order": {"agree": 3, "disagree": 2, "too_close_to_tell": 1}}, "r²SCAN against r²SCAN+rVV10": {"on_each_member's_sign": {"agree": 4, "disagree": 0}, "on_each_pair's_order": {"agree": 4, "disagree": 2}, "mean_difference": -0.0325, "mean_absolute_difference_as_percent_of_the_mean_size": 2.2, "mean_absolute_difference_in_changes_between_members_as_percent_of_their_mean_size": 83.0}, "PBEsol against r²SCAN+rVV10": {"on_each_member's_sign": {"agree": 4, "disagree": 0}, "on_each_pair's_order": {"agree": 3, "disagree": 2, "too_close_to_tell": 1}, "mean_difference": 0.147, "mean_absolute_difference_as_percent_of_the_mean_size": 6.8, "mean_absolute_difference_in_changes_between_members_as_percent_of_their_mean_size": 70.2}, "LDA against r²SCAN+rVV10": {"on_each_member's_sign": {"agree": 4, "disagree": 0}, "on_each_pair's_order": {"agree": 5, "disagree": 0, "too_close_to_tell": 1}, "mean_difference": 0.227, "mean_absolute_difference_as_percent_of_the_mean_size": 10.5, "mean_absolute_difference_in_changes_between_members_as_percent_of_their_mean_size": 36.2}, "HSE06 against r²SCAN+rVV10": {"on_each_member's_sign": {"agree": 3, "disagree": 0}, "on_each_pair's_order": {"agree": 2, "disagree": 1}, "mean_difference": 0.0367, "mean_absolute_difference_as_percent_of_the_mean_size": 1.7, "mean_absolute_difference_in_changes_between_members_as_percent_of_their_mean_size": 81.8}}}, {"quantity": "the wurtzite phase's d33 with its plane clamped, in pm/V", "methods_and_checks": ["DFT, for one domain at 0 K, from structures that the learned potential PET-MAD proposed. Each functional has its own relaxations. Against measurements, the constants d of stress-free cells in r²SCAN+rVV10 had errors of −22 to +28% (9 values) in AlN and its alloys."], "members": [{"member": "n = 0 (Al36Sc12N48)", "r²SCAN+rVV10": 9.06, "r²SCAN": 8.66, "PBEsol": 10.55, "LDA": 10.84, "HSE06": 9.2}, {"member": "n = 1 (Al32Sc12Ge3N48)", "r²SCAN+rVV10": 8.92, "r²SCAN": 8.5, "PBEsol": 10.39, "LDA": 10.56, "HSE06": 8.97}, {"member": "n = 2 (Al28Sc12Ge6N48)", "r²SCAN+rVV10": 8.86, "r²SCAN": 8.91, "PBEsol": 10.77, "LDA": 10.45, "HSE06": 9.36}, {"member": "n = 3 (Al24Sc12Ge9N48)", "note": "Its own record lists a doubt. The wurtzite phase's ions don't respond linearly to fields of ±1 MV/cm in r²SCAN+rVV10, so its linear values may hold only for much smaller ones.", "r²SCAN+rVV10": 9.23, "r²SCAN": 9.43, "PBEsol": 11.3, "LDA": 11.02}], "agreement": {"margin": 0.05, "all methods": {"on_each_member's_sign": {"agree": 4, "disagree": 0}, "on_each_pair's_order": {"agree": 4, "disagree": 2}}, "r²SCAN against r²SCAN+rVV10": {"on_each_member's_sign": {"agree": 4, "disagree": 0}, "on_each_pair's_order": {"agree": 4, "disagree": 2}, "mean_difference": -0.143, "mean_absolute_difference_as_percent_of_the_mean_size": 3.0, "mean_absolute_difference_in_changes_between_members_as_percent_of_their_mean_size": 184.8}, "PBEsol against r²SCAN+rVV10": {"on_each_member's_sign": {"agree": 4, "disagree": 0}, "on_each_pair's_order": {"agree": 4, "disagree": 2}, "mean_difference": 1.74, "mean_absolute_difference_as_percent_of_the_mean_size": 19.2, "mean_absolute_difference_in_changes_between_members_as_percent_of_their_mean_size": 177.6}, "LDA against r²SCAN+rVV10": {"on_each_member's_sign": {"agree": 4, "disagree": 0}, "on_each_pair's_order": {"agree": 6, "disagree": 0}, "mean_difference": 1.7, "mean_absolute_difference_as_percent_of_the_mean_size": 18.9, "mean_absolute_difference_in_changes_between_members_as_percent_of_their_mean_size": 59.2}, "HSE06 against r²SCAN+rVV10": {"on_each_member's_sign": {"agree": 3, "disagree": 0}, "on_each_pair's_order": {"agree": 1, "disagree": 2}, "mean_difference": 0.23, "mean_absolute_difference_as_percent_of_the_mean_size": 2.6, "mean_absolute_difference_in_changes_between_members_as_percent_of_their_mean_size": 225.0}}}, {"quantity": "the wurtzite phase's thickness coupling kt², in %", "methods_and_checks": ["DFT, for one domain at 0 K, from structures that the learned potential PET-MAD proposed. Each functional has its own relaxations. Against measurements, the coupling of stress-free cells in r²SCAN+rVV10 had errors of −4 to +94% (7 values) in AlN and its alloys."], "members": [{"member": "n = 0 (Al36Sc12N48)", "r²SCAN+rVV10": 16.1, "r²SCAN": 15.0, "PBEsol": 18.0, "LDA": 19.5, "HSE06": 16.6}, {"member": "n = 1 (Al32Sc12Ge3N48)", "r²SCAN+rVV10": 15.1, "r²SCAN": 14.0, "PBEsol": 16.9, "LDA": 18.1, "HSE06": 15.4}, {"member": "n = 2 (Al28Sc12Ge6N48)", "r²SCAN+rVV10": 12.7, "r²SCAN": 12.6, "PBEsol": 15.5, "LDA": 15.8, "HSE06": 13.9}, {"member": "n = 3 (Al24Sc12Ge9N48)", "note": "Its own record lists a doubt. The wurtzite phase's ions don't respond linearly to fields of ±1 MV/cm in r²SCAN+rVV10, so its linear values may hold only for much smaller ones.", "r²SCAN+rVV10": 10.5, "r²SCAN": 9.6, "PBEsol": 14.1, "LDA": 14.6}], "agreement": {"margin": 0.15, "all methods": {"on_each_member's_sign": {"agree": 4, "disagree": 0}, "on_each_pair's_order": {"agree": 6, "disagree": 0}}, "r²SCAN against r²SCAN+rVV10": {"on_each_member's_sign": {"agree": 4, "disagree": 0}, "on_each_pair's_order": {"agree": 6, "disagree": 0}, "mean_difference": -0.8, "mean_absolute_difference_as_percent_of_the_mean_size": 5.9, "mean_absolute_difference_in_changes_between_members_as_percent_of_their_mean_size": 16.7}, "PBEsol against r²SCAN+rVV10": {"on_each_member's_sign": {"agree": 4, "disagree": 0}, "on_each_pair's_order": {"agree": 6, "disagree": 0}, "mean_difference": 2.52, "mean_absolute_difference_as_percent_of_the_mean_size": 18.6, "mean_absolute_difference_in_changes_between_members_as_percent_of_their_mean_size": 32.8}, "LDA against r²SCAN+rVV10": {"on_each_member's_sign": {"agree": 4, "disagree": 0}, "on_each_pair's_order": {"agree": 6, "disagree": 0}, "mean_difference": 3.4, "mean_absolute_difference_as_percent_of_the_mean_size": 25.0, "mean_absolute_difference_in_changes_between_members_as_percent_of_their_mean_size": 18.7}, "HSE06 against r²SCAN+rVV10": {"on_each_member's_sign": {"agree": 3, "disagree": 0}, "on_each_pair's_order": {"agree": 3, "disagree": 0}, "mean_difference": 0.667, "mean_absolute_difference_as_percent_of_the_mean_size": 4.6, "mean_absolute_difference_in_changes_between_members_as_percent_of_their_mean_size": 26.5}}}, {"quantity": "the wurtzite phase's C33, in GPa", "methods_and_checks": ["DFT, for one domain at 0 K, from structures that the learned potential PET-MAD proposed. Each functional has its own relaxations. Against measurements, the stiffness of stress-free cells in r²SCAN+rVV10 had errors of −16 to +14% (19 values) in AlN and its alloys."], "members": [{"member": "n = 0 (Al36Sc12N48)", "r²SCAN+rVV10": 248.0, "r²SCAN": 251.0, "PBEsol": 224.0, "LDA": 230.0, "HSE06": 246.0}, {"member": "n = 1 (Al32Sc12Ge3N48)", "r²SCAN+rVV10": 242.0, "r²SCAN": 244.0, "PBEsol": 218.0, "LDA": 225.0, "HSE06": 241.0}, {"member": "n = 2 (Al28Sc12Ge6N48)", "r²SCAN+rVV10": 242.0, "r²SCAN": 241.0, "PBEsol": 215.0, "LDA": 224.0, "HSE06": 239.0}, {"member": "n = 3 (Al24Sc12Ge9N48)", "note": "Its own record lists a doubt. The wurtzite phase's ions don't respond linearly to fields of ±1 MV/cm in r²SCAN+rVV10, so its linear values may hold only for much smaller ones.", "r²SCAN+rVV10": 228.0, "r²SCAN": 225.0, "PBEsol": 203.0, "LDA": 213.0}], "agreement": {"margin": 1.5, "all methods": {"on_each_member's_sign": {"agree": 4, "disagree": 0}, "on_each_pair's_order": {"agree": 5, "disagree": 0, "too_close_to_tell": 1}}, "r²SCAN against r²SCAN+rVV10": {"on_each_member's_sign": {"agree": 4, "disagree": 0}, "on_each_pair's_order": {"agree": 5, "disagree": 0, "too_close_to_tell": 1}, "mean_difference": 0.25, "mean_absolute_difference_as_percent_of_the_mean_size": 0.9, "mean_absolute_difference_in_changes_between_members_as_percent_of_their_mean_size": 35.0}, "PBEsol against r²SCAN+rVV10": {"on_each_member's_sign": {"agree": 4, "disagree": 0}, "on_each_pair's_order": {"agree": 5, "disagree": 0, "too_close_to_tell": 1}, "mean_difference": -25.0, "mean_absolute_difference_as_percent_of_the_mean_size": 10.4, "mean_absolute_difference_in_changes_between_members_as_percent_of_their_mean_size": 16.7}, "LDA against r²SCAN+rVV10": {"on_each_member's_sign": {"agree": 4, "disagree": 0}, "on_each_pair's_order": {"agree": 5, "disagree": 0, "too_close_to_tell": 1}, "mean_difference": -17.0, "mean_absolute_difference_as_percent_of_the_mean_size": 7.1, "mean_absolute_difference_in_changes_between_members_as_percent_of_their_mean_size": 16.7}, "HSE06 against r²SCAN+rVV10": {"on_each_member's_sign": {"agree": 3, "disagree": 0}, "on_each_pair's_order": {"agree": 2, "disagree": 0, "too_close_to_tell": 1}, "mean_difference": -2.0, "mean_absolute_difference_as_percent_of_the_mean_size": 0.8, "mean_absolute_difference_in_changes_between_members_as_percent_of_their_mean_size": 33.3}}}]}